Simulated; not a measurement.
{"material": "amorphous Al₆₁B₃₉ oxide", "nominal_atomic_percent": {"Al": 24.4, "B": 15.6, "O": 60.0}, "how_its_cells_were_made": "The learned potential PET-MAD-S 1.6 cooled 6 melts of about 100 atoms (starting temperature 3300 to 3700 K) at 90 to 100 K/ps, with its pressure corrected to DFT's, to 45% of their starting temperature, and then to 300 K in a few ps. VASP, in r²SCAN+rVV10 without spin, then relaxed each glass's atoms and volume at 0 K. Springs kept the hot anions from pairing. So fast a quench leaves more disorder than a real glass has, and the composition may really crystallise or unmix.", "cell": "Number 5 of 6. One cell's values scatter about the glass's.", "atoms_in_the_cell": {"Al": 24, "B": 16, "O": 60}, "structure": {"method": "A learned potential's quench, last relaxed in r²SCAN+rVV10 by our DFT code.", "cubic_cell_side_angstrom": 10.451, "positions_angstrom": {"Al": [[9.8, 6.16, 2.05], [3.74, 2.75, 4.05], [1.33, 6.54, 4.3], [4.31, 10.21, 3.2], [2.49, 1.74, 6.9], [6.42, 4.38, 4.8], [2.22, 9.94, 9.04], [3.42, 7.26, 8.12], [9.9, 0.33, 10.12], [8.4, 9.39, 5.07], [7.44, 7.01, 10.41], [1.99, 8.95, 6.19], [7.39, 9.8, 9.48], [10.0, 8.53, 7.83], [4.92, 0.92, 0.63], [0.17, 3.0, 8.48], [1.88, 1.8, 0.55], [1.16, 5.0, 7.15], [8.87, 2.99, 4.93], [9.09, 0.74, 7.25], [9.55, 2.93, 1.95], [4.67, 8.82, 0.12], [6.73, 1.42, 3.17], [5.01, 7.77, 5.66]], "B": [[9.3, 5.83, 8.48], [9.67, 5.41, 4.95], [5.15, 2.42, 6.35], [6.93, 5.53, 2.24], [6.68, 0.54, 6.69], [9.2, 8.68, 1.09], [9.23, 0.05, 2.63], [4.91, 6.34, 1.25], [4.19, 5.45, 4.63], [6.31, 8.99, 3.81], [1.75, 0.45, 4.48], [0.92, 2.4, 3.38], [7.6, 1.87, 0.63], [0.95, 4.35, 0.48], [6.1, 7.72, 7.97], [2.34, 6.01, 1.58]], "O": [[5.94, 3.48, 6.29], [2.97, 5.94, 4.6], [2.06, 5.13, 0.55], [7.91, 8.63, 0.66], [5.65, 5.3, 1.67], [8.09, 0.83, 10.33], [2.89, 0.88, 8.31], [10.03, 7.65, 1.18], [3.31, 8.56, 9.47], [7.15, 5.27, 3.5], [9.77, 6.2, 3.83], [8.35, 5.85, 9.41], [6.42, 10.08, 3.0], [4.65, 4.25, 4.06], [7.25, 8.24, 4.38], [8.64, 4.69, 5.45], [6.99, 8.09, 8.96], [4.23, 9.88, 1.47], [5.66, 10.17, 9.93], [0.7, 2.07, 1.87], [10.09, 3.25, 3.62], [5.48, 1.16, 6.78], [1.15, 8.08, 5.02], [4.94, 8.76, 4.15], [1.27, 8.99, 7.86], [6.37, 1.73, 1.3], [10.01, 1.4, 8.65], [0.51, 5.37, 5.55], [1.39, 6.33, 2.49], [5.26, 6.07, 5.27], [3.56, 1.94, 0.62], [1.24, 0.27, 10.31], [7.26, 2.8, 4.16], [7.28, 0.28, 5.49], [7.94, 6.09, 1.49], [2.65, 10.39, 3.65], [10.11, 4.67, 8.23], [1.96, 0.29, 5.88], [9.33, 9.67, 3.65], [6.23, 8.33, 6.78], [9.3, 9.43, 9.16], [5.58, 7.34, 0.55], [3.6, 6.58, 1.56], [1.47, 3.18, 7.27], [8.61, 1.27, 2.64], [3.77, 2.47, 5.89], [4.86, 1.48, 3.49], [1.01, 3.21, 10.1], [2.27, 6.03, 7.89], [0.71, 1.23, 4.17], [9.43, 9.56, 6.5], [9.71, 10.0, 1.37], [9.33, 2.13, 6.32], [9.7, 6.87, 7.7], [3.54, 8.22, 6.57], [10.28, 4.58, 1.25], [7.43, 0.34, 7.85], [8.32, 2.99, 0.74], [5.11, 6.84, 8.28], [2.15, 3.03, 3.55]]}}, "density": {"method": "The volume that VASP's r²SCAN+rVV10 gave after the learned potential's quench.", "known_error": "It was 4% from the measured density (root mean square) in 45 oxide glasses and dense films.", "g_per_cm3": 2.59}, "thermal_conductivity": {"method": "Calculated by the harmonic theory of Allen and Feldman, in r²SCAN+rVV10 without spin, by our plane-wave PAW DFT code. That relaxed the cell's atoms again at its volume, to 0.003 eV/Å, and found its force constants by perturbation theory, at 500 eV and Γ. They were interpolated to 4×4×4 wavevectors, with the long-ranged forces of the Born charges. A mode's diffusivity sums its couplings to the others by the heat flux, and we gave that sum's delta function a Gaussian's standard deviation of 1.7 meV, which is four spacings of the lower half of the modes. The modes have Bose–Einstein statistics, and the structure is frozen at every temperature. Anharmonicity, the long free paths of sound waves, any electrons' heat and a film's interfaces are left out.", "known_error": "It usually reads low, and it failed its check on films. For about 55 bulk oxide glasses at room temperature, it gave a median 0.8 of the measured value, and 0.65 to 1.1 for eight in ten. About a quarter of those were measured as diffusivities, which we multiplied by our own heat capacities. For 19 oxide and nitride films the median was 0.8 too, but that range was 0.5 to 1.6, and it predicted the changes between one laboratory's films no better than assuming none. In–Zn and In–Ga–Zn oxides read 0.45 to 0.75, and no oxide of Hf or Zr could be checked. Other temperatures are nearly unchecked, and the cold values can be much lower still, as Si₃N₄'s was at 100 K.", "cautions": ["Some of these results are doubtful; see the notes after them."], "at_300_k_w_per_m_k": 1.01, "along_x_y_and_z_at_300_k_w_per_m_k": [1.13, 0.945, 0.964], "by_temperature_w_per_m_k": {"100 K": 0.451, "150 K": 0.662, "200 K": 0.817, "250 K": 0.929, "300 K": 1.01, "400 K": 1.12, "500 K": 1.19, "600 K": 1.23}, "notes_on_the_results": {"cautions": ["In this cell, some interpolated modes away from Γ are imaginary, and are left out."]}}, "dielectric_response": {"method": "Perturbation theory in r²SCAN+rVV10 by our DFT code, on a shifted 2×2×2 mesh, with the ions' part from the harmonic modes at Γ. One soft mode can dominate that part in a cell.", "known_error": "These weren't themselves checked against measurements. In 356 oxide cells both constants were a median 2% above those of a method in VASP, whose static constant erred by about 25% against measured oxides. That one was 1.6 to 1.8 times too high for five of nine films with much La or Zr, and only 0.4 to 0.6 of the four highest measured constants, those of Nb₂O₅, SrTa₂O₆, LaLuO₃ and a bismuth borate.", "electronic_dielectric_constant": 2.51, "static_dielectric_constant": 6.86, "mean_born_charges_e": {"Al": 2.75, "B": 2.16, "O": -1.68}}, "run_times": ["r²SCAN+rVV10 relaxation, perturbation theory with a field and Allen–Feldman sums in our DFT code (100 atoms): 325 s on 16 vCPUs (AMD EPYC)."]}